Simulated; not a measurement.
{"formula": "Ca2FePdN", "space_group": "P4/mmm", "property": "relaxed structure and formation energy", "method": {"name": "r²SCAN", "program": "dft", "known_error": "On magnetic metals in our tests, it missed measured formation enthalpies by 0.08 eV per atom and volumes by 2% on average. Its competing phases and elements may have used any of our builds. Put on one zero, their energies agreed within 0.13 meV per atom in nine of ten, but about one magnetic run in fifty ended in another state."}, "notes": ["A learned potential took the relaxation's first steps, and DFT finished it. No distortion of lower symmetry was looked for, except any that an order of spins or orbitals brings, so the crystal may be unstable against one.", "The hull is built from a list of measured and predicted phases of these elements, in the same method. Most of those were relaxed by a learned potential and then loosely by DFT, which in a few left the potential's cell as it was.", "In our tests the cohesive energies of 22 transition metals missed by 0.4 eV per atom on average, and a compound carries its elements' errors in proportion.", "The states at the Fermi level are averaged over about 0.1 eV.", "Our list of phases has no other structure of this formula, so none was compared.", "r²SCAN can give a metal moments that are too large, or that the real one lacks, and can choose the wrong order.", "r²SCAN puts the magnetic metals Cr, Fe and Co too low in energy beside many of their compounds, so this crystal's energy above the hull may be too high."], "structure": {"cell": {"a": 4.982, "c": 3.647}, "sites": [["Ca", "2e", 0, 0.5, 0.5], ["Fe", "1a", 0, 0, 0], ["Pd", "1c", 0.5, 0.5, 0], ["N", "1b", 0, 0, 0.5]], "relaxed_in": "r²SCAN", "before_relaxation": {"source": "a calculated one from the Alexandria database", "space_group": "P4/mmm", "cell": {"a": 5.025, "c": 3.55}, "sites": [["Ca", "2e", 0, 0.5, 0.5], ["Fe", "1a", 0, 0, 0], ["Pd", "1c", 0.5, 0.5, 0], ["N", "1b", 0, 0, 0.5]]}}, "values": {"formation_energy_eV_per_atom": -0.669, "energy_above_hull_meV_per_atom": 47, "cohesive_energy_eV_per_atom": 4.21, "band_gap_eV": 0.0, "states_at_fermi_level_per_eV_per_atom": 0.12, "unenhanced_sommerfeld_coefficient_mJ_per_K2_per_mol_of_atoms": 0.29, "density_g_per_cm3": 4.7, "volume_Å3_per_atom": 18.11, "magnetic_order": "antiferromagnetic", "kind_of_order_is_decided_in_this_method": true, "net_moment_μB_per_formula_unit": 0.0, "dimensions_of_bonding": 3, "is_polar": false, "nearest_neighbours_Å": {"Fe–N": 1.82, "Ca–N": 2.49, "Ca–Pd": 3.09}, "neighbours": {"Ca": "2 N at 2.49 Å (180° apart), 4 Fe at 3.09 Å and 4 Pd at 3.09 Å", "Fe": "2 N at 1.82 Å (180° apart), 8 Ca at 3.09 Å and 4 Pd at 3.52 Å", "Pd": "8 Ca at 3.09 Å and 4 Fe at 3.52 Å", "N": "2 Fe at 1.82 Å (180° apart) and 4 Ca at 2.49 Å [NFe₂Ca₄ octahedron]"}, "shortest_distances_of_other_pairs_Å": {"Ca–Ca": 3.52, "Fe–Fe": 3.65, "Pd–Pd": 3.65}, "lowest_mixture_of_other_formulas": [{"formula": "Ca2FeN2", "space_group": "C2/m", "share_of_atoms": 0.5, "formation_energy_eV_per_atom": -0.897, "structure_is_from": "the Materials Project"}, {"formula": "CaPd", "space_group": "Cmcm", "share_of_atoms": 0.4, "formation_energy_eV_per_atom": -0.67, "structure_is_by_analogy": true}, {"formula": "Fe", "share_of_atoms": 0.1}], "energy_above_that_mixture_meV_per_atom": 47}, "notes_on_the_results": {"notes": ["The formation energy is relative to fcc Ca, ferromagnetic bcc Fe, fcc Pd (ferromagnetic in r²SCAN, unlike the real metal; the moments lower that metal by about 10 meV per Pd atom) and N₂ molecules.", "It has no gap, as the valence and conduction bands overlap, by at least 0.59 eV."]}, "run_times": {"relaxation_and_ground_state": ["The learned potential PET-OMat, first guess at the structure, which DFT may not use (5 atoms): 8 s on 4 vCPUs (Intel Xeon).", "r²SCAN single point, 12 runs: from 5 s (5 atoms, 350 k-points, light settings) to 31 s (10 atoms, 180 k-points, spin-polarised, light settings) on 4 vCPUs (Intel Xeon), summing to 3.3 min.", "r²SCAN single point, 6 runs (spin-polarised): from 12 s (20 atoms, 96 k-points, light settings) to 44 s (20 atoms, 256 k-points) on 16 vCPUs, summing to 1.9 min.", "r²SCAN relaxation, 2 runs (5 atoms, 432 k-points, spin-polarised): 24 s (2 steps) and 25 s (5 steps) on 4 vCPUs (Intel Xeon).", "r²SCAN relaxation, 4 runs (spin-polarised, 5 steps): from 6 s (10 atoms, 216 k-points) to 23 s (20 atoms, 100 k-points) on 16 vCPUs (AMD EPYC), summing to 48 s.", "r²SCAN single point with band energies, 4 runs (10 atoms, 8×8×8 k-mesh, spin-polarised): from 9 s (bands at 23 k-points) to 20 s (bands at 427 k-points) on 16 vCPUs (AMD EPYC), summing to 66 s.", "Together these used 77 vCPU-minutes."]}}